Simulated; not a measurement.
{"formula": "LaRhIrP2", "space_group": "P4/nmm", "property": "orbital make-up of the electronic states", "method": {"name": "r²SCAN, with Löwdin's projections of the states", "program": "our DFT code", "known_error": "In our tests on 61 crystals, our DFT code and VASP agreed within 0.05 eV on a centre and 1 point on a share nine times in ten, but another choice of orbitals often changes a share by 10 to 60% of itself, and typically moves a centre by 0.1 eV, or by 0.3 for an early metal's d and 0.7 for a metal's p."}, "notes": ["Our DFT code projects the states on free atoms' orbitals, made orthogonal by Löwdin's method, and our own script averages over energy, so counts and shares are approximate.", "A shell's centre is the mean energy of the middle 80% of its filled states, over all its element's atoms, and its marks are the means around their 10% and 90% points. Its count includes its share of the bonds, so a formally empty shell has one too.", "Energies are from the Fermi level, and states are counted down to −12 eV, or −17 for La 5d and P 3p. A shell may have gaps between its marks, so its centre is a mean and needn't be a level. Weight in a distant band can pull a mark far out, and the centre too.", "Densities of states are of both spins, and are converged to about 5%, except beside narrow peaks and in dips. Those at the Fermi level are averaged over about 0.1 eV, so beside a steep edge they take in its tail.", "The rest of the states lies in shells that aren't named, such as most elements' outer s, or in no orbital, as between the atoms. Most metals' empty p shells aren't projected on, so their neighbours' counts and shares take in part of that weight.", "The d shell of La is wide enough to take in part of the neighbours' states, so its weight in the filled states and at the Fermi level can be too high.", "The f shell of La is empty in the free atom, so its count is mixed in from other states, and its weight in the filled states and at the Fermi level depends much on the projection.", "These states are calculated without spin–orbit coupling, which would split Ir 5d."], "values": {"filled_shells": {"La 5d": {"electrons_per_atom": 2.3, "centre_eV": -3.22, "lower_mark_eV": null, "upper_mark_eV": -0.5}, "La 4f": {"electrons_per_atom": 0.2, "centre_eV": -2.2, "lower_mark_eV": -6.0, "upper_mark_eV": -0.3}, "Rh 4d": {"electrons_per_atom": 8.3, "centre_eV": -3.01, "lower_mark_eV": -5.3, "upper_mark_eV": -1.2}, "Ir 5d": {"electrons_per_atom": 7.9, "centre_eV": -3.73, "lower_mark_eV": -6.5, "upper_mark_eV": -1.4}, "P 3p": {"electrons_per_atom": 3.5, "centre_eV": -4.71, "lower_mark_eV": -7.3, "upper_mark_eV": -1.1}}, "states_at_the_fermi_level_per_eV_per_atom": 0.49, "mean_states_per_eV_per_atom_in_ranges_from_the_fermi_level": {"−1.5 to 0 eV": 0.54, "−0.3 to 0 eV": 0.5, "0 to 0.3 eV": 0.56, "0 to 1.5 eV": 0.36}, "shares_at_the_fermi_level_percent": {"Rh 4d": 33, "P 3p": 23, "La 5d": 20, "Ir 5d": 11, "La 4f": 4, "the rest": 8}, "states_at_the_fermi_level_per_eV_per_atom_of_its_element": {"La 5d": 0.51, "La 4f": 0.095, "Rh 4d": 0.81, "Ir 5d": 0.28, "P 3p": 0.28}}, "structure": {"origin_choice": 2, "cell": {"a": 4.226, "c": 9.559}, "sites": [["La", "2c", 0.25, 0.25, 0.2569], ["Rh", "2a", 0.75, 0.25, 0], ["Ir", "2c", 0.25, 0.25, 0.6099], ["P", "2b", 0.75, 0.25, 0.5], ["P", "2c", 0.25, 0.25, 0.8627]], "relaxed_in": "r²SCAN", "starting_structure": "a calculated one from the Open Quantum Materials Database"}, "ground_state": {"method": "r²SCAN", "program": "our DFT code", "energy_above_hull_meV_per_atom": 0, "magnetic_order": "none"}, "notes_on_the_results": {"notes": ["Part of La 5d lies far down, among the s bands, which pull its lower mark down to −9.7 eV, so that isn't given as a value.", "Within 1.5 eV of the Fermi level the density of states, per eV and atom and averaged over about 0.1 eV, is highest (0.80) at the lower end of that range. Within 1.5 eV of the Fermi level it is lowest (0.20) at +1.30 eV."]}, "run_times": {"this_property": ["Our DFT code, r²SCAN single point with density of states (10 atoms, 324 k-points, 1,792-point k-mesh for the density of states): 16 s on 16 vCPUs (AMD EPYC)."]}}